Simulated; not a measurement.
{"formula": "CuMn10N8", "space_group": "C2/m", "property": "altermagnetism and spin splitting", "method": {"name": "r²SCAN", "program": "dft", "known_error": "Its classing of a given order agreed with a second analysis for all 137 antiferromagnets in our tests, so it is as sure as the calculated order and structure."}, "notes": ["The remaining notes are on the crystal's structure and ground state.", "r²SCAN can give a metal moments that are too large, or that the real one lacks, and can choose the wrong order.", "r²SCAN's large moments on Mn made several metals' volumes over 5% too large in our tests."], "structure": {"cell": {"a": 15.266, "b": 4.122, "c": 6.417, "beta": 103}, "sites": [["Cu", "2a", 0, 0, 0], ["Mn", "4i", 0.0897, 0, 0.4611], ["Mn", "4i", 0.181, 0, 0.9232], ["Mn", "4i", 0.2775, 0, 0.3655], ["Mn", "4i", 0.3605, 0, 0.8115], ["Mn", "4i", 0.4543, 0, 0.2643], ["N", "4i", 0.0479, 0, 0.7415], ["N", "4i", 0.1531, 0, 0.2185], ["N", "4i", 0.3172, 0, 0.0844], ["N", "4i", 0.4052, 0, 0.5438]], "relaxed_in": "r²SCAN", "starting_structure": "a calculated one from the Alexandria database"}, "values": {"is_altermagnet": false, "largest_spin_moment_within_a_sphere_μB": 3.46}, "ground_state": {"method": "r²SCAN", "program": "dft", "energy_above_hull_meV_per_atom": 80, "magnetic_order": "antiferromagnetic"}, "notes_on_the_results": {"notes": ["In the calculated order, spins are opposed in all of the Mn2–Mn4 pairs at 2.83 Å and in all of the Mn3–Mn4 pairs at 2.86 Å. An element's sites are numbered as they come in the structure. The real crystal's pattern can be another.", "It isn't an altermagnet, since a translation takes one spin's atoms to the other's, which makes the two spins' bands the same at every k-point. None of the orders that were searched is one."]}}